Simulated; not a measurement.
{"formula": "AuSbO4", "space_group": "C2/c", "property": "Mössbauer parameters", "of": {"nucleus": "121Sb"}, "method": {"name": "r²SCAN", "program": "dft", "known_error": "In our tests its isomer shifts missed 16 measured ones by 0.5 mm/s on average, and its quadrupole couplings missed 83 measured ones of various elements, three of them Sb's, by 10% in the median."}, "notes": ["The parameters are for atoms at rest. Velocities are for the γ ray of 37.13 keV. The coupling is eQVzz, for the ground level's tabulated quadrupole moment Q of −543 mb (Stone, IAEA, INDC(NDS)-0833, 2021).", "The isomer shift is against InSb, from the density at the nucleus by a straight line that is fitted to the measured shifts of 16 sites. In our tests that line put InSb itself at +0.47 mm/s, and not at zero. How well it ranks similar crystals hasn't been tested.", "Spin–orbit coupling is left out, which can move the gradients at and beside Au and Sb. In our tests it moved some heavy elements' by next to nothing, and Bi's in Bi₂Se₃ by over half.", "The remaining notes are on the crystal's structure and ground state.", "In our tests on compounds of Rh, Ir, Pd, Pt or Au with oxygen or a halogen, the gap in r²SCAN was typically 30 to 50% narrower than HSE06's, which may itself be too wide."], "caution": "The crystal's structure or ground state is in some doubt; see the notes after the results.", "structure": {"cell": {"a": 8.678, "b": 7.052, "c": 6.515, "beta": 93.8}, "sites": [["Au", "4c", 0.25, 0.25, 0], ["Sb", "4e", 0, 0.5138, 0.25], ["O", "8f", 0.0272, 0.3163, 0.0291], ["O", "8f", 0.2172, 0.4324, 0.7689]], "relaxed_in": "r²SCAN", "starting_structure": "a guess, made by putting other elements into another crystal's structure, and relaxing or resizing it with learned potentials"}, "values": {"sites": {"Sb": {"isomer_shift_mm_per_s": 5.6, "quadrupole_coupling_mm_per_s": 10.76, "Vzz_1e21_V_per_m2": -24.5, "asymmetry": 0.25, "Vzz_axis": "towards a neighbouring O"}}}, "ground_state": {"method": "r²SCAN", "program": "dft", "energy_above_hull_meV_per_atom": 88, "magnetic_order": "none"}, "notes_on_the_results": {"notes": ["By Löwdin's projections, Sb's valence shell holds 1.09 s and 1.75 p electrons, of which the p orbital along the axis of Vzz holds 0.58 electrons, and the two across it 0.58 each on average. These counts move charge from anions to cations, so they compare only between sites with like neighbours, and to about 0.03 electron. In our tests an imbalance of under 0.2 electron followed the gradient poorly. In a few test crystals an s electron was worth about −19 mm/s of shift, and a p electron +1.", "The remaining notes are on the crystal's structure and ground state.", "Another structure of this formula, one from Alexandria in space group Cmmm, lies 45 meV per atom below the crystal."]}, "run_times": {"this_property": ["r²SCAN single point with electric field gradients (12 atoms, 192 k-points): 27 s on 4 vCPUs (Intel Xeon).", "r²SCAN single point (12 atoms, 192 k-points): 37 s on 4 vCPUs (Intel Xeon).", "Together these used 4.3 vCPU-minutes."]}}